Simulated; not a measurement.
{"formula": "NiPt3", "space_group": "P4/mmm", "property": "vacancy", "of": {"defect": "Ni vacancy", "charge": 0}, "method": {"name": "r²SCAN supercell, relaxed in a fixed cell", "program": "dft", "known_error": "In 25 pure metals the vacancy's energy was 0.3 eV from the measured one on average and up to 1.1 eV off; no alloy or metallic compound was checked, and of magnetic compounds only two oxides, whose O vacancies were 0.3 and 0.9 eV too high."}, "notes": ["It is in a ferromagnetic supercell of 48 atoms that repeats every 9.3 Å.", "In the compound the chemical potential of Ni is at most its element's, and wherever it is lower, the vacancy costs less by as much.", "The values leave out spin–orbit coupling.", "The remaining notes are on the crystal's structure and ground state.", "r²SCAN can give a metal moments that are too large, or that the real one lacks, and can choose the wrong order."], "structure": {"cell": {"a": 2.744, "c": 7.564}, "sites": [["Ni", "1a", 0, 0, 0], ["Pt", "1b", 0, 0, 0.5], ["Pt", "2h", 0.5, 0.5, 0.2284]], "relaxed_in": "r²SCAN", "starting_structure": "a calculated one from the Alexandria database"}, "values": {"formation_energy_with_its_atom_put_in_its_element_eV": 1.43, "the_same_with_no_atom_moved_eV": 1.52, "element_as": "ferromagnetic fcc Ni (space group Fm-3m)", "change_of_net_moment_muB": -1.4}, "ground_state": {"method": "r²SCAN", "program": "dft", "energy_above_hull_meV_per_atom": 3, "magnetic_order": "ferromagnetic"}, "notes_on_the_results": {"notes": ["Relaxing moves the nearest atoms: 8 Pt by 0.04 Å inwards on average; 4 Ni by 0.03 Å inwards on average.", "A learned potential (PET-OMat) gave DFT its first guess, and found no other low minimum by pushing the atoms around this vacancy."]}, "run_times": {"this_property": ["The learned potential PET-OMat, relaxations of a supercell with a vacancy (47 atoms, 1 defect position): 25 s on 16 vCPUs (AMD EPYC).", "r²SCAN relaxation in a fixed cell, 2 runs (24 k-points, spin-polarised, 4 steps): 64 s (47 atoms) and 71 s (48 atoms) on 16 vCPUs (AMD EPYC).", "r²SCAN single point, 2 runs (4 atoms, spin-polarised): 12 s (288 k-points) and 53 s (2,592 k-points) on 4 vCPUs (AMD EPYC).", "r²SCAN single point, 2 runs (47 atoms, spin-polarised): 55 s (24 k-points) and 8.3 min (6×6×6 k-mesh) on 16 vCPUs (AMD EPYC).", "Together these used 3.2 vCPU-hours.", "Its runs, timed or not, include those on the perfect crystal, but not any shared ones behind its element's energy."]}}